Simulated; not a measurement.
{"material": "amorphous Ga₂₆Ge₁₂Se₆₂", "nominal_atomic_percent": {"Ga": 26.0, "Ge": 12.0, "Se": 62.0}, "how_its_cells_were_made": "A learned potential (a NEP) cooled 6 melts of about 100 atoms (starting temperature 1200 K) at 0.7 K/ps, under 0.3 GPa, and another, PET-MAD, annealed them. VASP, in r²SCAN+rVV10 without spin, then relaxed each glass's atoms and volume at 0 K. The melts were cooled under a load, which was chosen to bring six trial glasses near their measured densities. So fast a quench leaves more disorder than a real glass has, and the composition may really crystallise or unmix.", "cell": "Number 1 of 6. One cell's values scatter about the glass's.", "atoms_in_the_cell": {"Ga": 26, "Ge": 12, "Se": 62}, "structure": {"method": "A learned potential's quench, last relaxed in r²SCAN+rVV10 by our DFT code.", "cubic_cell_side_angstrom": 14.022, "positions_angstrom": {"Ga": [[8.83, 12.5, 9.63], [10.28, 9.5, 4.05], [8.12, 10.3, 1.27], [3.92, 10.16, 6.03], [13.35, 8.47, 6.67], [12.76, 5.85, 8.86], [6.85, 8.0, 3.83], [9.51, 12.93, 2.96], [1.71, 8.72, 0.76], [5.3, 13.88, 10.47], [7.25, 11.73, 4.44], [4.09, 1.15, 7.39], [5.01, 4.03, 5.32], [10.73, 10.92, 12.39], [13.0, 7.32, 2.94], [6.78, 10.37, 11.64], [1.46, 5.71, 0.46], [0.52, 12.29, 11.97], [12.38, 11.1, 9.5], [11.86, 13.93, 12.0], [8.42, 2.24, 10.36], [12.43, 12.01, 6.51], [3.77, 10.73, 12.49], [0.63, 2.28, 12.81], [1.79, 12.93, 1.25], [2.47, 1.92, 3.7]], "Ge": [[13.17, 0.38, 3.61], [12.72, 7.53, 13.66], [7.81, 4.67, 13.22], [11.25, 4.92, 6.21], [5.01, 7.48, 7.16], [7.45, 4.65, 2.18], [12.12, 3.19, 10.98], [4.54, 3.35, 10.12], [3.32, 12.88, 4.56], [9.76, 2.42, 4.02], [1.24, 5.35, 6.51], [6.53, 5.87, 9.97]], "Se": [[10.67, 1.98, 9.55], [0.79, 7.0, 8.42], [7.2, 12.46, 2.08], [4.36, 5.59, 10.9], [11.4, 4.12, 3.93], [5.32, 12.21, 5.81], [11.73, 5.52, 11.01], [0.07, 10.64, 7.83], [9.62, 13.06, 11.87], [6.66, 8.48, 1.58], [13.98, 12.41, 2.71], [13.47, 9.22, 1.5], [10.65, 7.29, 3.44], [7.11, 5.59, 4.34], [4.73, 1.79, 11.81], [2.22, 0.6, 5.77], [10.53, 11.63, 8.03], [7.72, 2.36, 2.79], [7.4, 0.35, 9.16], [2.24, 3.52, 13.99], [2.09, 10.91, 4.71], [9.12, 4.24, 6.92], [12.34, 10.2, 4.98], [10.38, 10.87, 2.05], [8.13, 9.55, 5.22], [13.29, 13.34, 10.14], [1.91, 10.68, 11.04], [1.75, 0.04, 13.12], [13.17, 5.53, 1.29], [2.85, 2.84, 8.57], [8.13, 6.38, 11.6], [5.79, 4.68, 0.5], [4.11, 5.33, 7.22], [0.27, 2.26, 2.81], [8.75, 9.69, 13.07], [11.26, 7.15, 7.27], [4.66, 8.15, 4.87], [7.67, 10.48, 9.48], [3.45, 4.05, 3.56], [12.57, 12.13, 13.54], [2.88, 7.01, 1.86], [9.32, 5.37, 0.91], [3.78, 9.2, 8.18], [10.93, 0.86, 2.47], [3.67, 0.02, 2.49], [0.54, 7.34, 4.88], [3.02, 10.82, 0.84], [11.84, 9.38, 10.97], [3.84, 13.22, 8.75], [8.45, 2.45, 12.71], [0.34, 2.76, 10.46], [9.05, 13.06, 5.26], [5.62, 12.42, 12.4], [1.07, 7.45, 12.73], [12.14, 2.08, 13.17], [5.86, 1.91, 5.99], [12.99, 3.87, 7.41], [6.78, 3.65, 9.06], [12.64, 0.26, 5.91], [9.51, 2.0, 6.37], [7.17, 7.3, 8.16], [5.13, 8.8, 12.24]]}}, "density": {"method": "The volume that VASP's r²SCAN+rVV10 gave after the learned potential's quench.", "known_error": "It was about 4% under the measured density in 32 chalcogenide glasses and films.", "g_per_cm3": 4.57}, "thermal_conductivity": {"method": "Calculated by the harmonic theory of Allen and Feldman, in r²SCAN+rVV10 without spin, by our plane-wave PAW DFT code. That relaxed the cell's atoms again at its volume, to 0.003 eV/Å, and found its force constants by perturbation theory, at 420 eV and Γ. They were interpolated to 4×4×4 wavevectors, with the long-ranged forces of the Born charges. A mode's diffusivity sums its couplings to the others by the heat flux, and we gave that sum's delta function a Gaussian's standard deviation of 0.47 meV, which is four spacings of the lower half of the modes. The modes have Bose–Einstein statistics, and the structure is frozen at every temperature. Anharmonicity, the long free paths of sound waves, any electrons' heat and a film's interfaces are left out.", "known_error": "It usually reads low, and it failed its check on changes. For about 35 chalcogenide glasses and films at room temperature, it gave a median of about 0.75 of the measured value, and 0.6 to 1.15 for eight in ten. Most bulk selenides read about 0.7, as did Ge₂Sb₂Te₅, the best-measured film, while one laboratory's films and two Te-rich glasses mostly read high. It followed the changes among bulk Ge–Ga–Se glasses, but among like tellurides it did worse than assuming none. Other temperatures are unchecked, and many such glasses soften or crystallise below 600 K.", "at_300_k_w_per_m_k": 0.198, "along_x_y_and_z_at_300_k_w_per_m_k": [0.187, 0.218, 0.189], "by_temperature_w_per_m_k": {"100 K": 0.169, "150 K": 0.185, "200 K": 0.192, "250 K": 0.196, "300 K": 0.198, "400 K": 0.2, "500 K": 0.201, "600 K": 0.202}}, "dielectric_response": {"method": "Perturbation theory in r²SCAN+rVV10 by our DFT code, on one shifted k-point, with the ions' part from the harmonic modes at Γ. One soft mode can dominate that part in a cell.", "known_error": "These weren't checked against measurements, and defect levels in a quenched cell's gap can inflate them. In 99 chalcogenide cells the electronic constant was a median 6% above that of a method in VASP, and the static one 9%. In this cell, the program warned that the k-points may be too few for this response.", "electronic_dielectric_constant": 6.43, "static_dielectric_constant": 9.94, "mean_born_charges_e": {"Ga": 2.42, "Ge": 2.36, "Se": -1.47}}, "run_times": ["r²SCAN+rVV10 relaxation, perturbation theory with a field and Allen–Feldman sums in our DFT code (100 atoms): 3,767 s on 16 vCPUs (AMD EPYC)."]}